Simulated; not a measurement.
{"formula": "Hf2TiRh4As4", "space_group": "Pm", "property": "Bader charges", "method": {"name": "r²SCAN, with Bader's analysis of the density", "program": "our DFT code", "known_error": "In our tests on over 100 crystals, our DFT code's and VASP's mean charges of an element differed by 0.01 e in the median, and by about 0.3 e at most, in perchlorates, where our DFT code's match a calculation with all the electrons."}, "notes": ["Sites are numbered by element in the order of the structure's list, and are given only where an element's atoms differ by 0.05 e or more.", "A Bader charge is not an oxidation state: in a salt it's usually smaller, and in an alloy it also counts how the atoms share the space.", "Our own script averages the atoms' charges, and gives any maximum of the density on a bond between two like atoms of a non-metal or metalloid to those atoms.", "Electrons between the atoms, as in an electride, count as an atom's unless the density has a maximum there.", "The values leave out spin–orbit coupling."], "structure": {"cell": {"a": 6.313, "b": 3.919, "c": 7.469, "beta": 90.37}, "sites": [["Hf", "1a", 0, 0, 0], ["Hf", "1b", 0.0696, 0.5, 0.6256], ["Ti", "1a", 0.511, 0, 0.1437], ["Rh", "1a", 0.3766, 0, 0.7595], ["Rh", "1a", 0.9077, 0, 0.3729], ["Rh", "1b", 0.1925, 0.5, 0.255], ["Rh", "1b", 0.7132, 0.5, 0.8869], ["As", "1a", 0.308, 0, 0.4371], ["As", "1a", 0.7571, 0, 0.6781], ["As", "1b", 0.3175, 0.5, 0.9471], ["As", "1b", 0.7747, 0.5, 0.2201]], "relaxed_in": "r²SCAN", "starting_structure": "a calculated one from the Open Quantum Materials Database"}, "values": {"mean_charges_e": {"Hf": 1.76, "Ti": 1.44, "Rh": -0.66, "As": -0.58}, "charges_of_unlike_sites_e": {"Rh1": -0.62, "Rh2": -0.6, "Rh3": -0.64, "Rh4": -0.77, "As1": -0.45, "As2": -0.55, "As3": -0.77, "As4": -0.55}, "mean_basin_volumes_Å3": {"Hf": 13.3, "Ti": 10.4, "Rh": 18.0, "As": 18.9}}, "ground_state": {"method": "r²SCAN", "program": "our DFT code", "energy_above_hull_meV_per_atom": 87, "magnetic_order": "none"}, "run_times": {"this_property": ["Our DFT code, r²SCAN single point with Bader charges (11 atoms, 480 k-points): 54 s on 16 vCPUs (Intel Xeon)."]}}